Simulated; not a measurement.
{"formula": "BaSrTi2O6", "space_group": "P4/mmm", "property": "Seebeck coefficient against doping and temperature", "of": {"carriers": "holes"}, "method": {"name": "Boltzmann equation at a constant relaxation time, on HSE06's bands with spin–orbit coupling, as our own script fitted them to its levels and r²SCAN's", "program": "The DFT code and BoltzTraP2 26.3.1"}, "notes": ["BoltzTraP2 interpolated the bands from 241 k-points that symmetry leaves distinct, and misses further points near the edges by about 1 meV.", "Each mass is that of one parabolic band with as many holes and the same conductivity or Seebeck coefficient.", "The values without an axis are for grains of all orientations side by side.", "While one sign of carrier conducts, the coefficient depends on how the relaxation time changes with energy, and not on its length. The second set of values has scattering in proportion to the density of states, which in doped crystals missed measurements by more, nearly always falling short, and sometimes had the wrong sign.", "Doping only moves the Fermi level in the static crystal's bands, which is crude at 10²¹ per cm³. Phonon drag and polarons are left out, and whether the crystal can be so doped or so heated isn't calculated.", "The remaining notes are on the crystal's structure and ground state.", "The gap in r²SCAN is typically 20 to 30% too narrow, by our tests."], "caution": "Some of these results are doubtful; see the notes after them.", "structure": {"cell": {"a": 3.951, "c": 7.899}, "sites": [["Ba", "1a", 0, 0, 0], ["Sr", "1b", 0, 0, 0.5], ["Ti", "2h", 0.5, 0.5, 0.2551], ["O", "1c", 0.5, 0.5, 0], ["O", "1d", 0.5, 0.5, 0.5], ["O", "4i", 0, 0.5, 0.2583]], "relaxed_in": "r²SCAN", "starting_structure": "a calculated one from the Alexandria database"}, "values": {"net_doping_per_cm3": [1e+18, 1e+19, 1e+20, 1e+21], "seebeck_coefficient_microvolt_per_K": {"300 K": [721, 523, 328, 149], "600 K": [806, 607, 409, 216], "900 K": [847, 649, 451, 254]}, "seebeck_coefficient_with_scattering_by_density_of_states_microvolt_per_K": {"300 K": [651, 453, 264, 116], "600 K": [768, 569, 373, 191], "900 K": [819, 621, 423, 231]}, "seebeck_coefficient_by_axis_microvolt_per_K": {"a": {"300 K": [720, 522, 326, 148], "600 K": [804, 606, 408, 215], "900 K": [848, 649, 451, 255]}, "c": {"300 K": [725, 527, 331, 151], "600 K": [808, 610, 412, 218], "900 K": [847, 648, 450, 253]}}, "conductivity_over_relaxation_time_1e18_per_ohm_m_s": {"300 K": [0.015, 0.15, 1.5, 15], "600 K": [0.015, 0.15, 1.5, 15], "900 K": [0.014, 0.14, 1.4, 14]}, "conductivity_over_relaxation_time_by_axis_1e18_per_ohm_m_s": {"a": {"300 K": [0.016, 0.16, 1.6, 15], "600 K": [0.015, 0.15, 1.5, 15], "900 K": [0.015, 0.15, 1.5, 15]}, "c": {"300 K": [0.014, 0.14, 1.4, 14], "600 K": [0.014, 0.14, 1.4, 14], "900 K": [0.014, 0.14, 1.4, 14]}}, "fermi_level_below_the_valence_band_top_eV": {"300 K": [-0.14, -0.08, -0.02, 0.06], "600 K": [-0.35, -0.23, -0.11, 0.02], "900 K": [-0.57, -0.4, -0.22, -0.02]}, "conductivity_mass_in_electron_masses": {"300 K": [1.9, 1.9, 1.9, 1.9], "600 K": [1.9, 1.9, 1.9, 1.9], "900 K": [2.0, 2.0, 2.0, 2.0]}, "seebeck_mass_in_electron_masses": {"300 K": [5.8, 5.8, 5.9, 6.0], "600 K": [5.6, 5.6, 5.6, 5.5], "900 K": [5.2, 5.2, 5.2, 5.1]}, "highest_power_factor_over_relaxation_time_1e10_W_per_m_K2_s": {"300 K": 33, "600 K": 68, "900 K": 92}, "doping_at_that_power_factor_per_cm3": {"300 K": 1e+21, "600 K": 1e+21, "900 K": 1e+21}, "seebeck_coefficient_at_that_power_factor_microvolt_per_K": {"300 K": 149, "600 K": 216, "900 K": 254}, "gap_of_these_bands_eV": 3.26}, "ground_state": {"method": "r²SCAN", "program": "dft", "energy_above_hull_meV_per_atom": 5, "magnetic_order": "none"}, "notes_on_the_results": {"notes": ["The bands are r²SCAN's, corrected by a fit to HSE06's own levels at 42 k-points. Near the edges the fit misses a point that is left out of it by about 2 meV, on average.", "The bands have a gap of 3.26 eV, against a gap of 2.20 eV in r²SCAN with spin–orbit coupling.", "Within 0.3 eV of their top, the valence bands have maxima at M (one valley, shared by 2 bands), at M (one valley, 0.02 eV lower), at A (one valley, 0.06 eV lower), at M (one valley, 0.08 eV lower) and further off at other points. Valleys with a barrier of under 15 meV between them count as one.", "The highest power factor is sought among the dopings of 10¹⁷ to 10²¹ per cm³ that give the coefficient the carriers' own sign, and leave the Fermi level within 0.5 eV of the gap. At 300, 600 and 900 K it is still rising at one of those limits."], "on_the_method": {"known_error": "In our only tests with gaps over 1 eV in r²SCAN, on three oxides and TiCoSb, whose gaps reach 2.2 eV, it fell short of all 14 measured coefficients, typically by a third."}}, "run_times": {"this_property": ["r²SCAN+SOC single point with band energies, 3 runs (10 atoms, 64 k-points): from 11 s (bands at 40 k-points) to 19 s (bands at 150 k-points) on 16 vCPUs (AMD EPYC), summing to 45 s.", "r²SCAN+SOC single point with band energies, 2 runs (10 atoms, 64 k-points): 17 s (bands at 7 k-points) and 19 s (bands at 12 k-points) on 4 vCPUs (AMD EPYC).", "Gaussian-process model of a hybrid's correction to the bands, 3 runs: 2 s each on 4 vCPUs (AMD EPYC), summing to 6 s.", "HSE06+SOC single point with band energies, 2 runs (10 atoms, 75 k-points, light settings): 92 s (bands at 18 k-points) and 92 s (bands at 12 k-points) on 16 vCPUs (AMD EPYC).", "BoltzTraP2, band interpolation and Boltzmann transport (10 atoms, 12 bands, 241 irreducible k-points): 7 s on 4 vCPUs (AMD EPYC).", "BoltzTraP2, band interpolation and search for valleys (10 atoms, 12 bands, 241 irreducible k-points): 4 s on 4 vCPUs (AMD EPYC).", "Together these used 65 vCPU-minutes."]}}